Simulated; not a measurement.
{"formula": "RhGeSb", "space_group": "P2_1/c", "property": "Bader charges", "method": {"name": "r²SCAN, with Bader's analysis of the density", "program": "our DFT code", "known_error": "In our tests on over 100 crystals, our DFT code's and VASP's mean charges of an element differed by 0.01 e in the median, and by about 0.3 e at most, in perchlorates, where our DFT code's match a calculation with all the electrons."}, "notes": ["A Bader charge is not an oxidation state: in a salt it's usually smaller, and in an alloy it also counts how the atoms share the space.", "Our own script averages the atoms' charges, and gives any maximum of the density on a bond between two like atoms of a non-metal or metalloid to those atoms.", "Electrons between the atoms, as in an electride, count as an atom's unless the density has a maximum there.", "The values leave out spin–orbit coupling."], "structure": {"cell": {"a": 6.448, "b": 6.356, "c": 6.401, "beta": 114.35}, "sites": [["Rh", "4e", 0.2159, -0.002, 0.2001], ["Ge", "4e", 0.1439, 0.6527, 0.3241], ["Sb", "4e", 0.3555, 0.1185, 0.6374]], "relaxed_in": "r²SCAN", "starting_structure": "a calculated one from the Alexandria database"}, "values": {"mean_charges_e": {"Rh": -0.64, "Ge": 0.32, "Sb": 0.32}, "mean_basin_volumes_Å3": {"Rh": 18.7, "Ge": 17.5, "Sb": 23.5}}, "ground_state": {"method": "r²SCAN", "program": "our DFT code", "energy_above_hull_meV_per_atom": 89, "magnetic_order": "none"}, "run_times": {"this_property": ["Our DFT code, r²SCAN single point with Bader charges (12 atoms, 392 k-points): 21 s on 16 vCPUs (AMD EPYC)."]}}